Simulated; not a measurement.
{"formula": "SrMg2As2", "space_group": "P-3m1", "property": "surface energy and band edges", "of": {"face": "(1 0 -1 2)", "termination": "half a plane of Sr, with Mg at 0.20 Å beneath it as cut"}, "method": {"name": "r²SCAN+rVV10 on a slab, with HSE06 for the band edges that are marked so", "program": "dft", "known_error": "In our tests on ten faces, ionisation energies were on average 0.4 eV off in HSE06 and 0.8 in r²SCAN, and up to 1.1 and 1.7 too low (MgO), and seven faces' affinities 0.3 and 0.4 eV off on average, and up to 0.9 and 1.2; the surface energy is untested."}, "notes": ["The cut leaves half of one plane on each side, and a face that ends in a whole plane can have very different values.", "The cut breaks 10.7 Sr–As (3.19 Å) and 4.3 Mg–As (2.67 Å) bonds per nm², for the two new faces together.", "The slab is bare and stoichiometric. A learned potential (PET-OMat) chose its cut and starting positions, from which r²SCAN+rVV10 relaxed it, with its middle held. A reconstruction may have been missed.", "The remaining notes are on the crystal's structure and ground state.", "The gap in r²SCAN+rVV10 is typically 20 to 30% too narrow, by our tests."], "values": {"surface_energy_J_per_m2": 0.9, "ionisation_energy_eV": 3.52, "electron_affinity_eV": 1.82, "ionisation_energy_hse06_eV": 3.65, "electron_affinity_hse06_eV": 1.7, "gap_at_face_eV": 1.7, "tensile_surface_stress_averaged_over_directions_N_per_m": 0.2, "outer_atoms_move_out_from_slab_middle_A": {"Sr": -0.14}}, "structure": {"cell": {"a": 4.401, "c": 7.385}, "sites": [["Sr", "1a", 0, 0, 0], ["Mg", "2d", "1/3", "2/3", 0.3715], ["As", "2d", "1/3", "2/3", 0.738]], "relaxed_in": "r²SCAN+rVV10", "starting_structure": "a calculated one from the Materials Project", "slab": {"atoms": 80, "thickness_A": 21.2, "surface_cell": {"a": 8.8, "b": 10.61, "gamma": 90.0}}}, "ground_state": {"method": "r²SCAN+rVV10", "program": "dft", "energy_above_hull_meV_per_atom": 0, "magnetic_order": "none"}, "notes_on_the_results": {"notes": ["Another cut of this face gives 0.91 J/m²."]}, "run_times": {"this_property": ["The learned potential PET-OMat, first guess at the structure, which DFT may not use (5 atoms): 8 s on 4 vCPUs (AMD EPYC).", "The learned potential PET-OMat, screening and relaxations of candidate slabs, 3 runs (at most 128 atoms): from 23 s (1 face) to 2.1 min (12 faces) on 16 vCPUs (AMD EPYC), summing to 3.3 min.", "r²SCAN+rVV10 relaxation in a fixed cell, 2 runs (cell with vacuum, 4 steps): 9 s (10 atoms, 16 k-points) and 48 s (25 atoms, 8 k-points) on 4 vCPUs.", "r²SCAN+rVV10 single point, 4 runs: from 4 s (10 atoms, 25 k-points, cell with vacuum) to 40 s (25 atoms, 15 k-points, cell with vacuum) on 4 vCPUs, summing to 55 s.", "r²SCAN+rVV10 relaxation in a fixed cell, 5 runs (cell with vacuum): from 22 s (40 atoms, 8 k-points, 2 steps) to 2.7 min (80 atoms, 4 k-points, 4 steps) on 16 vCPUs, summing to 4.7 min.", "r²SCAN+rVV10 relaxation in a fixed cell (15 atoms, 16 k-points, cell with vacuum, 2 steps): 16 s on 4 vCPUs (Intel Xeon).", "r²SCAN+rVV10 single point, 5 runs (cell with vacuum): from 17 s (35 atoms, 15 k-points) to 63 s (80 atoms, 6 k-points) on 16 vCPUs, summing to 2.8 min.", "r²SCAN+rVV10 single point, 7 runs: from 7 s (10 atoms, 60 k-points) to 78 s (60 atoms, 6 k-points, cell with vacuum) on 4 vCPUs, summing to 3.3 min.", "r²SCAN+rVV10 single point with band energies, 4 runs (cell with vacuum): from 13 s (15 atoms, 25 k-points, bands at 16 k-points) to 2.8 min (80 atoms, 6 k-points, bands at 14 k-points) on 16 vCPUs, summing to 4.3 min.", "r²SCAN+rVV10 single point with band energies (5 atoms, 75 k-points, bands at 1 k-point): 5 s on 4 vCPUs (Intel Xeon).", "HSE06 single point with band energies (5 atoms, 75 k-points, bands at 4 k-points): 16 s on 16 vCPUs (AMD EPYC).", "HSE06 single point, 4 runs (cell with vacuum): from 9 s (10 atoms, 9 k-points) to 3.4 min (60 atoms, 4 k-points) on 16 vCPUs (Intel Xeon), summing to 6.4 min.", "Together these used 6.2 vCPU-hours.", "These runs were for 4 cuts of its faces together."]}}